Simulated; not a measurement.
{"formula": "C8H5F3N2", "space_group": "P3_2", "property": "effective masses", "method": {"name": "r²SCAN+rVV10 without spin–orbit coupling or phonons, as the bare bands' conductivity masses, averaged over each edge's carriers at 300 K", "program": "The DFT code and BoltzTraP2 26.3.1"}, "notes": ["A carrier's mass is the harmonic mean over directions.", "The distance to the next band is the least at one k-point, among the states within 0.1 eV of the edge.", "Values are capped at 50 mₑ. A heavier mass is only rough, and the interpolation's noise can make it far too light.", "The remaining notes are on the crystal's structure and ground state.", "In a crystal of molecules, the gap in r²SCAN+rVV10 was typically 35 to 45% narrower than by G₀W₀ in our tests."], "structure": {"cell": {"a": 12.37, "c": 4.175}, "sites": [["C", "3a", -0.0033, 0.4371, 0], ["C", "3a", 0.0817, 0.298, 0.066], ["C", "3a", 0.0966, 0.524, 0.1767], ["C", "3a", 0.1823, 0.3856, 0.2486], ["C", "3a", 0.1875, 0.4982, 0.301], ["C", "3a", 0.3037, 0.0948, 0.1183], ["C", "3a", 0.3329, 0.0115, 0.2774], ["C", "3a", 0.3886, 0.2164, 0.9628], ["H", "3a", 0.0357, 0.9031, 0.3534], ["H", "3a", 0.1053, 0.6139, 0.2264], ["H", "3a", 0.114, 0.7484, 0.6794], ["H", "3a", 0.2626, 0.5683, 0.4458], ["H", "3a", 0.5303, 0.0736, 0.2425], ["N", "3a", 0.05, 0.1806, 0.9736], ["N", "3a", 0.1828, 0.0564, 0.1388], ["F", "3a", 0.3254, 0.2507, 0.7624], ["F", "3a", 0.4461, 0.3104, 0.1768], ["F", "3a", 0.4799, 0.2136, 0.7964]], "relaxed_in": "r²SCAN+rVV10", "starting_structure": "a measured one from the Crystallography Open Database"}, "values": {"electron_mass_mₑ": 6.8, "electron_masses_by_direction_mₑ": {"in the ab plane": "over 50", "along c": 2.5}, "electron_density_of_states_mass_mₑ": 7.5, "effective_density_of_conduction_states_at_300_K_per_cm3": 5.2e+20, "conduction_bottom_at": "M", "distance_to_the_next_conduction_band_eV": 0.02, "hole_mass_mₑ": 6.3, "hole_masses_by_direction_mₑ": {"in the ab plane": "over 50", "along c": 2.1}, "hole_density_of_states_mass_mₑ": 11, "effective_density_of_valence_states_at_300_K_per_cm3": 8.6e+20, "valence_top_at": "Γ", "distance_to_the_next_valence_band_eV": 0.0}, "ground_state": {"method": "r²SCAN+rVV10", "program": "dft", "energy_above_hull_meV_per_atom": 294, "magnetic_order": "none"}, "notes_on_the_results": {"notes": ["Electrons, whose edge lies at M: 54 mₑ in the ab plane and 2.47 along c, with a harmonic mean of 6.80. Their density-of-states mass, with all bands and valleys, is 7.50 mₑ. At the edge's own wavevector, the next band lies 0.05 eV higher. Among the states within 0.1 eV of the edge, that vertical distance falls to about 0.02 eV.", "The valence band comes within 0.02 eV of its top at M too.", "Holes, whose edge lies at Γ: 730 mₑ in the ab plane and 2.12 along c, with a harmonic mean of 6.33. Their band comes within 0.02 eV of that edge at M, where the gap counts as direct. Their density-of-states mass, with all bands and valleys, is 10.5 mₑ. At the edge's own wavevector, the next band lies 0.03 eV lower. Among the states within 0.1 eV of the edge, that vertical distance falls to zero.", "The remaining notes are on the crystal's structure and ground state.", "Its volume ends 7% smaller than in the measured structure from which it began. The calculation leaves out thermal and zero-point expansion."], "on_the_method": {"known_error": "We have no test on crystals of molecules or on bands as narrow as its electrons' and holes', whose masses depend strongly on the functional, and whose real carriers often hop as small polarons."}}, "run_times": {"this_property": ["r²SCAN+rVV10 single point with band energies, 5 runs (54 atoms, 18 k-points): from 16 s (bands at 26 k-points) to 80 s (bands at 320 k-points) on 16 vCPUs (AMD EPYC), summing to 4.0 min.", "BoltzTraP2, band interpolation and Boltzmann transport (54 atoms, 6 bands, 179 irreducible k-points): 2 s on 4 vCPUs (Intel Xeon).", "Together these used 65 vCPU-minutes."]}}